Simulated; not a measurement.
{"material": "amorphous SiO₂/largely crystalline HfO₂ with an oxide layer of 75% Ge and 25% Sr", "family": "dipole layers between amorphous silica and largely crystalline hafnia", "design": {"dopant": "Ge", "codopant": "Sr", "share": 25}, "added_cations_1e14_per_cm2": {"Ge": 5.44, "Sr": 1.81}, "method": "Learned potentials made this structure. NEP89 quenched the two films, and PET-MAD relaxed them, and then, with every mass set to 25 u, melted the middle of the stack at 5000 K, held it at 3200 K for 4.5 ps, cooled it to 1400 K in 9 ps and then to 100 K, and relaxed it. r²SCAN at 500 eV (PAW, Γ point, dipole correction) then relaxed it for up to 12 steps, towards 0.12 eV/Å. Atoms tagged 0 stayed where the potentials put them, and those tagged 2 moved as one body. The undoped stacks' and crystalline oxides' values were calculated beforehand in the DFT code, with the same PAW files. A threshold shift is the vacuum step of a blank, which is the same stack with a layer of HfO₂, less this stack's.", "check_against_measurements": "This method missed its check: for six elements, differences between mean shifts were 0.32 V off, where 0.25 was allowed and predicting no change gives 0.44. That supports a large change's direction, and not its size. The other quantities are unchecked. No measured shift was compared for Ge. Measured with Sr alone, in other stacks: the most negative of five caps of unknown dose (Kirsch et al., Applied Physics Letters, 2008), whose shifts were 0.25 to 0.6 V in size (Sivasubramani et al., VLSI Symposium 2007).", "limits": "There is no silicon channel, gate metal or fixed charge, and the layer was put at the interface by hand. The potentials have no explicit long-range electrostatics. PET-MAD's energies favour large dipoles more than r²SCAN's do, so it probably exaggerates differences between layers. The slab's free faces can set its gap. The melt's height is fixed by an assumed volume for each oxide, which the added thickness mostly repeats.", "note": "This is one small glass. Its step scatters from glass to glass by 0.6 to 1.2 V, depending on the layer, so only the mean of many is a prediction. A state's shares are as the DFT code divides it among the atoms, and another division would give other shares.", "zero_of_the_shifts": "The blank only adds HfO₂ to HfO₂, which should shift nothing, yet its vacuum step lies 0.26 ± 0.05 V from that of the stack with no layer, for an unknown cause. So the zero of these shifts is unsure by about that much, and those from the blank were mostly more negative than the measured ones.", "threshold_shift_of_all_cells_V": {"mean": -0.5, "standard_error": 0.07, "cells": 128, "mean_from_the_stack_with_no_layer": -0.235}, "r2SCAN": {"vacuum_step_hafnia_less_silica_eV": -0.323, "slab_gap_eV": 3.856, "highest_filled_state_shares": {"Si": 0.0, "O": 0.96, "Hf": 0.04, "Ge": 0.0, "Sr": 0.0}, "lowest_empty_state_shares": {"Si": 0.04, "O": 0.63, "Hf": 0.15, "Ge": 0.15, "Sr": 0.03}, "threshold_shift_V": -1.698, "largest_force_left_eV_per_angstrom": 0.089, "dopants": {"Ge": {"effective_coordination_number": 3.95, "oxygen_bond_angstrom": 1.752, "share_of_its_oxygens_on_Si": 0.27, "share_of_its_oxygens_on_Hf": 0.55}, "Sr": {"effective_coordination_number": 4.41, "oxygen_bond_angstrom": 2.453, "share_of_its_oxygens_on_Si": 0.25, "share_of_its_oxygens_on_Hf": 0.5}}, "Si_O_Si_bridges": 43, "oxygens_on_one_Si": 10, "O_O_bonds": 0}, "structure_from_the_learned_potentials": {"cell_angstrom": [10.5, 10.5, 29.0], "elements": "Si O O Si O O Si O O O O O O O O O O O Si Si O Si O O O O Si Si O O Si O O Si Si O Si O Si Si O O O O Si Si O O O O O O O Si Si O O O Si Si Si O O Si O O O Si O O O Si O Hf Hf O Hf O O O Hf O O Hf O O O O O O Hf Hf Hf O O O O Hf O Hf Hf O O Hf Hf O O Hf O Hf Hf O Hf O Hf O Hf O O O O O Hf O O Hf O O O Hf O O O O O O O O O O O Hf O Hf O Ge O O Sr O O Ge O O O O Ge Ge Sr O Ge Ge O O O O", "tags": "1101100101110010011011110110010001000101000001111001001000110110100010101112221221122122211212112222111212211222211211112211221211212112212211121111111111111111111111", "positions_angstrom": [[3.542, 9.42, 10.962], [3.116, 6.566, 9.787], [6.627, 9.704, 5.351], [10.072, 0.992, 11.123], [7.001, 6.565, 12.044], [6.718, 4.893, 7.545], [4.509, 2.993, 8.258], [5.885, 2.918, 9.118], [7.6, 8.615, 7.642], [0.646, 1.388, 12.298], [4.994, 5.485, 11.052], [7.796, 9.19, 10.254], [5.556, 5.339, 5.207], [1.045, 4.351, 5.868], [4.547, 9.902, 9.785], [8.348, 3.036, 8.208], [1.243, 9.675, 5.482], [7.349, 4.775, 10.132], [9.944, 6.444, 10.146], [0.204, 8.68, 6.258], [4.016, 8.012, 11.614], [7.778, 9.752, 11.777], [3.543, 10.472, 12.193], [0.58, 7.564, 10.028], [4.457, 6.346, 7.327], [8.689, 0.584, 11.855], [3.681, 6.467, 11.295], [7.862, 9.688, 6.427], [9.864, 2.401, 6.171], [10.304, 4.969, 9.639], [4.021, 10.445, 8.367], [7.293, 3.114, 5.76], [2.915, 6.08, 5.234], [0.447, 3.494, 9.727], [3.371, 5.82, 8.39], [4.822, 3.277, 6.678], [7.117, 3.914, 8.788], [10.38, 10.249, 10.122], [1.555, 5.878, 6.124], [6.457, 6.036, 10.636], [3.652, 4.265, 8.807], [3.831, 10.454, 5.247], [1.917, 5.953, 7.705], [3.85, 1.557, 8.457], [6.113, 4.17, 6.206], [1.181, 0.559, 16.903], [6.256, 7.197, 9.534], [9.569, 6.466, 11.712], [6.282, 10.195, 12.093], [1.891, 1.73, 6.1], [5.171, 9.845, 7.386], [1.534, 3.593, 10.979], [8.015, 0.734, 6.916], [0.844, 2.901, 6.604], [8.421, 6.993, 12.709], [9.223, 9.119, 5.75], [2.683, 10.059, 7.532], [0.941, 3.118, 8.218], [0.743, 9.056, 9.449], [7.58, 8.066, 9.128], [2.395, 0.167, 6.045], [3.012, 5.749, 12.569], [8.379, 8.611, 12.798], [8.362, 2.306, 6.737], [2.192, 9.416, 10.082], [4.749, 7.971, 5.328], [0.517, 7.113, 5.866], [4.431, 6.442, 5.713], [8.746, 6.955, 9.201], [0.293, 8.938, 7.865], [9.92, 2.326, 10.207], [5.069, 9.499, 5.786], [1.301, 7.697, 17.891], [3.538, 3.956, 18.539], [0.635, 9.057, 19.537], [3.643, 9.106, 21.973], [4.761, 7.357, 22.262], [6.126, 0.354, 23.734], [2.658, 5.854, 19.261], [3.642, 5.611, 21.974], [4.758, 0.356, 22.259], [9.314, 3.984, 15.682], [7.591, 2.526, 18.616], [7.424, 9.1, 23.363], [3.643, 2.108, 21.972], [9.583, 7.896, 16.09], [8.894, 5.603, 21.974], [6.17, 2.1, 21.776], [8.568, 0.35, 23.785], [1.003, 5.837, 15.494], [8.519, 4.103, 17.798], [2.176, 9.104, 23.367], [6.915, 7.279, 18.715], [3.319, 3.858, 23.786], [6.853, 4.228, 16.556], [2.512, 3.905, 16.836], [8.568, 3.849, 23.784], [4.758, 3.859, 22.26], [8.573, 7.352, 23.791], [7.421, 2.1, 23.36], [0.836, 3.506, 15.944], [1.787, 3.629, 14.024], [0.046, 10.044, 17.527], [2.173, 2.106, 23.362], [2.808, 6.1, 14.591], [0.877, 3.857, 23.736], [8.895, 9.1, 21.973], [0.749, 5.482, 19.694], [9.821, 3.852, 12.847], [10.012, 7.352, 22.265], [10.008, 3.852, 22.26], [0.924, 9.095, 21.783], [7.423, 5.601, 23.363], [2.627, 9.164, 19.37], [3.734, 0.184, 18.505], [3.325, 7.359, 23.793], [0.44, 2.226, 19.569], [10.389, 7.308, 20.142], [4.745, 5.341, 14.911], [4.959, 0.445, 20.052], [6.172, 9.098, 21.779], [6.131, 7.352, 23.736], [3.706, 8.939, 15.582], [4.905, 3.75, 20.108], [6.127, 3.855, 23.734], [2.173, 5.607, 23.366], [4.581, 9.204, 17.528], [0.92, 2.1, 21.778], [8.044, 10.48, 16.13], [5.983, 2.187, 19.677], [6.171, 5.602, 21.778], [10.267, 5.496, 17.827], [0.921, 5.6, 21.78], [9.933, 3.933, 20.123], [10.312, 0.332, 20.109], [3.319, 0.358, 23.784], [8.892, 2.099, 21.97], [4.58, 2.092, 18.082], [0.882, 7.351, 23.741], [0.877, 0.356, 23.735], [8.366, 8.677, 18.484], [3.606, 7.393, 18.412], [5.154, 7.476, 19.687], [10.009, 0.351, 22.261], [7.763, 5.574, 18.894], [8.93, 9.326, 16.939], [6.462, 7.071, 16.791], [1.919, 3.569, 19.668], [6.761, 1.851, 15.591], [5.051, 1.735, 13.837], [2.532, 10.293, 16.437], [0.279, 6.828, 16.762], [1.831, 1.168, 18.322], [3.499, 7.099, 16.384], [10.282, 2.852, 17.768], [0.766, 1.527, 15.723], [0.896, 3.128, 12.59], [5.7, 5.533, 16.385], [5.038, 3.864, 12.946], [8.552, 6.149, 14.078], [5.003, 0.175, 13.166], [8.665, 4.372, 14.065], [2.664, 7.981, 14.194], [7.211, 3.536, 13.803], [5.186, 9.62, 14.544], [4.728, 5.459, 17.863]]}, "structure_after_r2SCAN": {"cell_angstrom": [10.5, 10.5, 29.0], "elements": "Si O O Si O O Si O O O O O O O O O O O Si Si O Si O O O O Si Si O O Si O O Si Si O Si O Si Si O O O O Si Si O O O O O O O Si Si O O O Si Si Si O O Si O O O Si O O O Si O Hf Hf O Hf O O O Hf O O Hf O O O O O O Hf Hf Hf O O O O Hf O Hf Hf O O Hf Hf O O Hf O Hf Hf O Hf O Hf O Hf O O O O O Hf O O Hf O O O Hf O O O O O O O O O O O Hf O Hf O Ge O O Sr O O Ge O O O O Ge Ge Sr O Ge Ge O O O O", "tags": "1101100101110010011011110110010001000101000001111001001000110110100010101112221221122122211212112222111212211222211211112211221211212112212211121111111111111111111111", "positions_angstrom": [[3.5, 9.399, 10.952], [3.152, 6.576, 9.777], [6.627, 9.704, 5.351], [10.015, 0.958, 11.093], [7.029, 6.701, 11.936], [6.718, 4.893, 7.545], [4.509, 2.993, 8.258], [5.886, 2.912, 9.107], [7.6, 8.615, 7.642], [0.602, 1.352, 12.254], [4.99, 5.49, 11.133], [7.677, 9.189, 10.264], [5.556, 5.339, 5.207], [1.045, 4.351, 5.868], [4.52, 9.856, 9.774], [8.348, 3.036, 8.208], [1.243, 9.675, 5.482], [7.326, 4.776, 10.131], [9.927, 6.422, 10.141], [0.204, 8.68, 6.258], [3.934, 7.997, 11.648], [7.751, 9.72, 11.801], [3.523, 10.494, 12.136], [0.586, 7.518, 10.001], [4.457, 6.346, 7.327], [8.625, 0.58, 11.819], [3.642, 6.442, 11.311], [7.862, 9.688, 6.427], [9.864, 2.401, 6.171], [10.24, 4.949, 9.589], [4.021, 10.445, 8.367], [7.293, 3.114, 5.76], [2.915, 6.08, 5.234], [0.39, 3.477, 9.707], [3.371, 5.82, 8.39], [4.822, 3.277, 6.678], [7.117, 3.914, 8.788], [10.316, 10.193, 10.118], [1.555, 5.878, 6.124], [6.425, 6.035, 10.63], [3.652, 4.265, 8.807], [3.831, 10.454, 5.247], [1.917, 5.953, 7.705], [3.85, 1.557, 8.457], [6.113, 4.17, 6.206], [0.788, 0.427, 16.704], [6.204, 7.152, 9.474], [9.604, 6.408, 11.719], [6.276, 10.105, 12.255], [1.891, 1.73, 6.1], [5.171, 9.845, 7.386], [1.447, 3.582, 10.972], [8.015, 0.734, 6.916], [0.844, 2.901, 6.604], [8.438, 6.991, 12.674], [9.223, 9.119, 5.75], [2.683, 10.059, 7.532], [0.941, 3.118, 8.218], [0.714, 9.024, 9.452], [7.522, 8.062, 9.133], [2.395, 0.167, 6.045], [2.881, 5.643, 12.466], [8.481, 8.609, 12.771], [8.362, 2.306, 6.737], [2.153, 9.416, 10.073], [4.749, 7.971, 5.328], [0.517, 7.113, 5.866], [4.431, 6.442, 5.713], [8.716, 6.982, 9.244], [0.293, 8.938, 7.865], [9.88, 2.285, 10.161], [5.069, 9.499, 5.786], [0.929, 7.565, 17.7], [3.165, 3.788, 18.443], [0.233, 8.869, 19.382], [3.245, 8.896, 21.828], [4.362, 7.147, 22.117], [5.727, 0.144, 23.589], [2.254, 5.697, 19.128], [3.243, 5.401, 21.828], [4.36, 0.146, 22.114], [8.901, 3.787, 15.562], [7.202, 2.361, 18.501], [7.026, 8.89, 23.218], [3.245, 1.898, 21.826], [9.169, 7.712, 15.982], [8.495, 5.393, 21.829], [5.771, 1.89, 21.631], [8.17, 0.14, 23.64], [0.592, 5.644, 15.36], [8.14, 3.979, 17.779], [1.777, 8.894, 23.222], [6.553, 7.169, 18.671], [2.921, 3.648, 23.641], [6.533, 4.15, 16.504], [2.157, 3.804, 16.73], [8.17, 3.639, 23.638], [4.36, 3.649, 22.114], [8.175, 7.142, 23.646], [7.022, 1.889, 23.215], [0.432, 3.416, 15.941], [1.648, 3.642, 13.972], [-0.352, 9.919, 17.329], [1.774, 1.896, 23.217], [2.453, 5.827, 14.496], [0.478, 3.647, 23.59], [8.497, 8.89, 21.828], [0.373, 5.282, 19.579], [9.647, 3.713, 12.814], [9.614, 7.142, 22.12], [9.61, 3.641, 22.115], [0.526, 8.885, 21.637], [7.025, 5.391, 23.218], [2.216, 9.018, 19.23], [3.319, 0.008, 18.333], [2.926, 7.149, 23.648], [0.063, 2.026, 19.439], [10.012, 7.107, 19.982], [4.43, 5.145, 14.826], [4.539, 0.235, 19.894], [5.773, 8.888, 21.633], [5.733, 7.142, 23.591], [3.23, 8.712, 15.414], [4.533, 3.548, 19.985], [5.728, 3.645, 23.589], [1.774, 5.397, 23.22], [4.124, 9.012, 17.364], [0.521, 1.89, 21.633], [7.636, 10.257, 15.932], [5.576, 1.969, 19.535], [5.772, 5.392, 21.632], [9.943, 5.287, 17.667], [0.523, 5.39, 21.635], [9.522, 3.731, 19.959], [9.924, 0.136, 19.96], [2.921, 0.148, 23.639], [8.494, 1.889, 21.825], [4.169, 1.928, 17.973], [0.483, 7.141, 23.596], [0.479, 0.146, 23.59], [8.011, 8.568, 18.379], [3.227, 7.219, 18.27], [4.744, 7.308, 19.573], [9.611, 0.141, 22.115], [7.44, 5.487, 18.836], [8.541, 9.161, 16.799], [6.075, 6.946, 16.769], [1.532, 3.384, 19.551], [6.769, 1.858, 15.484], [4.957, 1.532, 13.976], [2.119, 10.151, 16.223], [-0.103, 6.666, 16.614], [1.428, 1.015, 18.139], [3.13, 6.872, 16.237], [9.897, 2.685, 17.641], [0.402, 1.455, 15.555], [0.765, 3.096, 12.561], [5.336, 5.405, 16.313], [4.693, 3.624, 12.885], [8.448, 6.08, 14.001], [4.906, -0.002, 13.246], [8.417, 4.313, 13.929], [2.18, 7.715, 14.086], [6.938, 3.569, 13.568], [4.79, 9.242, 14.417], [4.353, 5.29, 17.778]]}, "run_times": ["melt and quench of 2 cells with the learned potential PET-MAD, 64 runs (166 atoms): 2,012 to 7,295 s each on 4 vCPUs (AMD EPYC, Intel Xeon).", "r²SCAN relaxation, 128 runs (166 atoms): 103 to 1,021 s each on 16 vCPUs (AMD EPYC, Intel Xeon).", "HSE06 single point, 4 runs (166 atoms): 735 to 802 s each on 16 vCPUs (AMD EPYC, Intel Xeon)."]}